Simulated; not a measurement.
{"formula": "SrCoF4", "space_group": "I4_1/a", "property": "orbital make-up of the electronic states", "method": {"name": "r²SCAN+U (U = 2.3 eV on Co), with Löwdin's projections of the states", "program": "our DFT code", "known_error": "In our tests on eleven compounds of Cr to Ni, VASP's U, which acts on other orbitals than our DFT code's, gave the d states 1 to 9 points more of the valence edge, in one made the lowest empty state another band's, and moved the d states' centre up by up to 0.4 eV and the anion's p down by up to 0.6 in the five where those were compared, while another choice of orbitals often changes a share by 10 to 60% of itself."}, "notes": ["Our DFT code projects the states on free atoms' orbitals, made orthogonal by Löwdin's method, and our own script averages over energy, so counts and shares are approximate.", "A shell's centre is the mean energy of the middle 80% of its filled states, over all its element's atoms, and its marks are the means around their 10% and 90% points. Its count includes its share of the bonds, so a formally empty shell has one too.", "What a shell has below the lowest energy that is counted, as in the 2s bands of N, O and F, is left out, so its count can be short.", "Energies are from the valence-band top, and states are counted down to −12 eV. A shell may have gaps between its marks, so its centre is a mean and needn't be a level. Weight in a distant band can pull a mark far out, and the centre too.", "The U lowers the filled states of the shell that it acts on and raises the empty ones, so these figures depend on its size.", "The shares of the highest filled and the lowest empty state are means over any states that are degenerate with them. Those within 0.3 eV can differ, since a flatter band nearby can outweigh that state.", "The rest of the states lies in shells that aren't named, such as most elements' outer s, or in no orbital, as between the atoms. Most metals' empty p shells aren't projected on, so their neighbours' counts and shares take in part of that weight.", "The empty d shell of Sr is projected on for the shares, and not for the counts.", "The d shell of Sr is wide enough to take in part of the neighbours' states, so its weight in the filled states can be too high.", "The remaining notes are on the crystal's structure and ground state.", "In our tests on five chlorides and bromides, the gap in r²SCAN with a U was up to 1.5 eV too narrow. We have tested no fluoride, whose gap may be several eV too narrow.", "r²SCAN+U can choose the wrong magnetic order, or give one to a crystal that really has none."], "caution": "The crystal's structure or ground state is in some doubt; see the notes after the results.", "structure": {"origin_choice": 2, "cell": {"a": 5.464, "c": 11.523}, "sites": [["Sr", "4a", 0, 0.25, 0.125], ["Co", "4b", 0, 0.25, 0.625], ["F", "16f", 0.175, -0.0021, 0.2856]], "relaxed_in": "r²SCAN+U (U = 2.3 eV on Co)", "starting_structure": "a calculated one from the Alexandria database"}, "values": {"filled_shells": {"Co 3d": {"electrons_per_atom": 7.1, "centre_eV": -2.15, "lower_mark_eV": -5.1, "upper_mark_eV": -0.1}, "F 2p": {"electrons_per_atom": 5.8, "centre_eV": -3.43, "lower_mark_eV": -4.8, "upper_mark_eV": -2.0}}, "shares_within_0.3_eV_of_the_valence_band_top_percent": {"Co 3d": 84, "F 2p": 15}, "shares_within_0.3_eV_of_the_conduction_band_bottom_percent": {"Co 3d": 90, "F 2p": 6, "Sr 4d": 1, "the rest": 3}, "shares_of_the_highest_filled_state_percent": {"Co 3d": 83, "F 2p": 16}, "shares_of_the_lowest_empty_state_percent": {"Co 3d": 91, "F 2p": 5, "Sr 4d": 1, "the rest": 3}}, "ground_state": {"method": "r²SCAN+U", "program": "our DFT code", "energy_above_hull_meV_per_atom": 37, "magnetic_order": "antiferromagnetic"}, "notes_on_the_results": {"notes": ["The remaining notes are on the crystal's structure and ground state.", "Another structure of this formula, one built by analogy with a form of BaCoF₄, in space group Cmc2_1, lies 9 meV per atom below the crystal.", "The electrons with a U may settle in several states, and this is the lowest that a search found in this cell."]}, "run_times": {"this_property": ["Our DFT code, r²SCAN+U single point with density of states, 2 runs (12 atoms, 5×5×5 k-mesh, 11×11×11 k-mesh for the density of states, spin-polarised): 52 to 54 s each on 16 vCPUs (AMD EPYC).", "Of these, the runs added for the analysis of the shells (methods run: r²SCAN+U) used 14 vCPU-minutes.", "Of these, the runs added for the analysis of the band edges (methods run: r²SCAN+U) used 14 vCPU-minutes.", "A calculation may also rest on runs that weren't added for it."]}}